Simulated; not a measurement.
{"formula": "Ag6SnBi", "space_group": "P-6m2", "property": "Mössbauer parameters", "of": {"nucleus": "119Sn"}, "method": {"name": "r²SCAN", "program": "dft", "known_error": "In our tests its isomer shifts missed 27 measured ones by 0.12 mm/s on average, and its splittings were typically a quarter off, and too large for tin(II)."}, "notes": ["The parameters are for atoms at rest. Velocities are for the γ ray of 23.87 keV. The splitting has the sign of eQVzz, for the excited level's tabulated quadrupole moment Q of −132 mb (Stone, IAEA, INDC(NDS)-0833, 2021).", "The isomer shift is against CaSnO₃ or SnO₂, from the density at the nucleus by a straight line that is fitted to the measured shifts of 27 sites. How well it ranks similar crystals hasn't been tested.", "Spin–orbit coupling is left out, which can move the gradients at and beside Sn and Bi. In our tests it moved some heavy elements' by next to nothing, and Bi's in Bi₂Se₃ by over half.", "The remaining notes are on the crystal's structure and ground state.", "r²SCAN puts grey tin, the reference for Sn, about 0.1 eV per atom too far below white tin, the metal (against the real difference in Mehl et al., arXiv:2010.07168). So a metal's formation energy can be about 0.1 eV too high for each Sn atom, as our fit to measured intermetallics also finds, with a wide scatter. That changes its energy above the hull only where elemental Sn is a competing phase."], "structure": {"cell": {"a": 6.142, "c": 4.828}, "sites": [["Ag", "3j", 0.5101, 0.4899, 0], ["Ag", "3k", 0.8295, 0.1705, 0.5], ["Sn", "1a", 0, 0, 0], ["Bi", "1d", "1/3", "2/3", 0.5]], "relaxed_in": "r²SCAN", "starting_structure": "a calculated one from the Alexandria database"}, "values": {"sites": {"Sn": {"isomer_shift_mm_per_s": 2.21, "quadrupole_splitting_mm_per_s": 0.04, "Vzz_1e21_V_per_m2": -0.46, "asymmetry": 0, "Vzz_axis": "along c"}}}, "ground_state": {"method": "r²SCAN", "program": "dft", "energy_above_hull_meV_per_atom": 57, "magnetic_order": "none"}, "notes_on_the_results": {"notes": ["At Sn, a coarser mesh of k-points changes the quadrupole splitting by 0.01 mm/s.", "By Löwdin's projections, Sn's valence shell holds 1.71 s and 3.23 p electrons, of which the p orbital along the axis of Vzz holds 1.09 electrons, and the two across it 1.07 each on average. These counts move charge from anions to cations, so they compare only between sites with like neighbours, and to about 0.03 electron. In our tests an imbalance of under 0.2 electron followed the gradient poorly. In a few test crystals an s electron was worth about +3.6 mm/s of shift, and a p electron −0.4."]}, "run_times": {"this_property": ["r²SCAN single point with electric field gradients (8 atoms, 3,332 k-points): 33 s on 16 vCPUs (Intel Xeon).", "r²SCAN single point with electric field gradients (8 atoms, 1,573 k-points): 58 s on 4 vCPUs (Intel Xeon).", "r²SCAN single point (8 atoms, 640 k-points): 42 s on 4 vCPUs (Intel Xeon).", "Together these used 15 vCPU-minutes."]}}